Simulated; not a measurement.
{"formula": "Li8SbS6", "space_group": "R-3", "property": "orbital make-up of the electronic states", "method": {"name": "r²SCAN, with Löwdin's projections of the states", "program": "our DFT code", "known_error": "In our tests on 61 crystals, our DFT code and VASP agreed within 0.05 eV on a centre and 1 point on a share nine times in ten, but another choice of orbitals often changes a share by 10 to 60% of itself, and typically moves a centre by 0.1 eV, or by 0.3 for an early metal's d and 0.7 for a metal's p."}, "notes": ["Our DFT code projects the states on free atoms' orbitals, made orthogonal by Löwdin's method, and our own script averages over energy, so counts and shares are approximate.", "A shell's centre is the mean energy of the middle 80% of its filled states, over all its element's atoms, and its marks are the means around their 10% and 90% points. Its count includes its share of the bonds, so a formally empty shell has one too.", "Energies are from the valence-band top, and states are counted down to −17 eV. A shell may have gaps between its marks, so its centre is a mean and needn't be a level. Weight in a distant band can pull a mark far out, and the centre too.", "The shares of the highest filled and the lowest empty state are means over any states that are degenerate with them. Those within 0.3 eV can differ, since a flatter band nearby can outweigh that state.", "The rest of the states lies in shells that aren't named, such as most elements' outer s, or in no orbital, as between the atoms. Most metals' empty p shells aren't projected on, so their neighbours' counts and shares take in part of that weight.", "These states are calculated without spin–orbit coupling, which would split Sb 5p.", "The remaining notes are on the crystal's structure and ground state.", "r²SCAN can choose the wrong magnetic order, or give one to a crystal that really has none."], "caution": "The crystal's structure or ground state is in some doubt; see the notes after the results.", "values": {"filled_shells": {"Sb 5s": {"electrons_per_atom": 1.7, "centre_eV": -8.91, "lower_mark_eV": -13.6, "upper_mark_eV": -1.1}, "Sb 5p": {"electrons_per_atom": 2.3, "centre_eV": null, "lower_mark_eV": null, "upper_mark_eV": -3.6}, "S 3p": {"electrons_per_atom": 5.2, "centre_eV": -2.29, "lower_mark_eV": -4.2, "upper_mark_eV": -1.2}}, "shares_within_0.3_eV_of_the_valence_band_top_percent": {"S 3p": 69, "Sb 5s": 24, "the rest": 8}, "shares_within_0.3_eV_of_the_conduction_band_bottom_percent": {"S 3p": 67, "Sb 5s": 24, "the rest": 8}, "shares_of_the_highest_filled_state_percent": {"S 3p": 70, "Sb 5s": 24, "the rest": 6}, "shares_of_the_lowest_empty_state_percent": {"S 3p": 65, "Sb 5s": 25, "the rest": 11}}, "structure": {"cell": {"a": 6.824, "c": 18.86}, "sites": [["Li", "6c", 0, 0, 0.3412], ["Li", "18f", 0.007, 0.318, 0.2121], ["Sb", "3a", 0, 0, 0], ["S", "18f", 0.0098, 0.3549, 0.7471]], "relaxed_in": "r²SCAN", "starting_structure": "a calculated one from the Materials Project"}, "ground_state": {"method": "r²SCAN", "program": "our DFT code", "energy_above_hull_meV_per_atom": 67, "magnetic_order": "antiferromagnetic", "kind_of_order_is_decided_in_this_method": false}, "notes_on_the_results": {"notes": ["Part of Sb 5p lies far down, among the s bands, which pull its lower mark down to −12.4 eV, and can pull its centre too, which comes out at −5.70 eV, so neither is given as a value.", "The remaining notes are on the crystal's structure and ground state.", "Learned potentials relaxed some other structures of this formula and put them higher, and DFT didn't calculate them, so one may still be lower.", "The magnetic order is undecided, since the lowest states are too close to rank with confidence.", "In r²SCAN, a gap as narrow as this crystal's is often half the real one, or less."]}, "run_times": {"this_property": ["Our DFT code, r²SCAN single point with density of states (30 atoms, 75 k-points, 450-point k-mesh for the density of states, spin-polarised): 3.9 min on 16 vCPUs (Intel Xeon)."]}}